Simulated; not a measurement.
{"formula": "Sc6TiRh5", "space_group": "Cmmm", "property": "relaxed structure and formation energy", "method": {"name": "r²SCAN", "program": "dft", "known_error": "On alloys and other crystals with few anions or none in our tests, it missed measured formation enthalpies by 0.05 eV per atom and volumes by 1.5% on average. Its competing phases and elements may have used any of our builds. Put on one zero, their energies agreed within 0.13 meV per atom in nine of ten, but about one magnetic run in fifty ended in another state."}, "notes": ["A learned potential took the relaxation's first steps, and DFT finished it. No distortion of lower symmetry was looked for, except any that an order of spins or orbitals brings, so the crystal may be unstable against one.", "The hull is built from a list of measured and predicted phases of these elements, in the same method. Most of those were relaxed by a learned potential and then loosely by DFT, which in a few left the potential's cell as it was.", "In our tests the cohesive energies of 22 transition metals missed by 0.4 eV per atom on average, and a compound carries its elements' errors in proportion.", "The states at the Fermi level are averaged over about 0.1 eV.", "A label such as Sc1 counts that element's sites, in the structure's order.", "The formation energy is relative to hcp Sc (ferromagnetic in r²SCAN, unlike the real metal; the moments lower that metal by about 40 meV per Sc atom), ω-Ti (lower in r²SCAN than its usual form) and fcc Rh.", "Our list of phases has no other structure of this formula, so none was compared.", "r²SCAN can give a metal moments that are too large, or that the real one lacks, and can choose the wrong order."], "structure": {"cell": {"a": 4.546, "b": 13.682, "c": 6.605}, "sites": [["Sc", "4k", 0, 0, 0.2633], ["Sc", "8n", 0, 0.33, 0.2536], ["Ti", "2b", 0.5, 0, 0], ["Rh", "2c", 0.5, 0, 0.5], ["Rh", "4i", 0, 0.1618, 0], ["Rh", "4j", 0, 0.1685, 0.5]], "relaxed_in": "r²SCAN", "before_relaxation": {"source": "a calculated one from the Alexandria database", "space_group": "Cmmm", "cell": {"a": 4.585, "b": 13.787, "c": 6.582}, "sites": [["Sc", "4k", 0, 0, 0.2612], ["Sc", "8n", 0, 0.3298, 0.2527], ["Ti", "2b", 0.5, 0, 0], ["Rh", "2c", 0.5, 0, 0.5], ["Rh", "4i", 0, 0.1613, 0], ["Rh", "4j", 0, 0.1686, 0.5]]}}, "values": {"formation_energy_eV_per_atom": -0.835, "energy_above_hull_meV_per_atom": 66, "cohesive_energy_eV_per_atom": 5.51, "band_gap_eV": 0.0, "states_at_fermi_level_per_eV_per_atom": 0.37, "unenhanced_sommerfeld_coefficient_mJ_per_K2_per_mol_of_atoms": 0.88, "density_g_per_cm3": 6.73, "volume_Å3_per_atom": 17.12, "magnetic_order": "antiferromagnetic", "kind_of_order_is_decided_in_this_method": true, "net_moment_μB_per_formula_unit": 0.0, "dimensions_of_bonding": 3, "is_polar": false, "nearest_neighbours_Å": {"Sc–Rh": 2.74, "Sc–Ti": 2.86}, "neighbours": {"Sc1": "6 Rh (2 at 2.76, 2 at 2.79 and 2 at 2.82 Å), 2 Ti at 2.86 Å and 6 Sc (1 at 3.13, 4 at 3.25 and 1 at 3.48 Å)", "Sc2": "7 Rh at 2.74 to 2.85 Å, 1 Ti at 2.87 Å and 6 Sc at 3.16 to 3.35 Å", "Ti": "8 Sc (4 at 2.86 and 4 at 2.87 Å) and 6 Rh (4 at 3.17 and 2 at 3.30 Å)", "Rh1": "8 Sc (4 at 2.76 and 4 at 2.84 Å), 4 Rh at 3.24 Å and 2 Ti at 3.30 Å", "Rh2": "8 Sc (2 at 2.82, 4 at 2.83 and 2 at 2.85 Å), 2 Ti at 3.17 Å and 4 Rh (2 at 3.30 and 2 at 3.32 Å)", "Rh3": "8 Sc (2 at 2.74, 2 at 2.79 and 4 at 2.80 Å) and 6 Rh (2 at 3.18, 2 at 3.24 and 2 at 3.30 Å)"}, "lowest_mixture_of_other_formulas": [{"formula": "ScRh", "space_group": "Pm-3m", "share_of_atoms": 0.738, "formation_energy_eV_per_atom": -1.075, "structure_is_from": "the Materials Project"}, {"formula": "Sc11Rh4", "space_group": "Fm-3m", "share_of_atoms": 0.179, "formation_energy_eV_per_atom": -0.601, "structure_is_by_analogy": true}, {"formula": "Ti", "share_of_atoms": 0.083}], "energy_above_that_mixture_meV_per_atom": 66}, "run_times": {"relaxation_and_ground_state": ["The learned potential PET-MAD, first guess at the structure, which DFT may not use (12 atoms): 12 s on 4 vCPUs (AMD EPYC).", "r²SCAN single point, 2 runs (12 atoms): 15 s (216 k-points, light settings) and 18 s (48 k-points, spin-polarised) on 4 vCPUs (AMD EPYC).", "r²SCAN single point, 11 runs (spin-polarised): from 10 s (12 atoms, 216 k-points, light settings) to 43 s (24 atoms, 135 k-points, light settings) on 16 vCPUs, summing to 4.3 min.", "r²SCAN relaxation, 2 runs (spin-polarised): 19 s (12 atoms, 192 k-points, 5 steps) and 70 s (24 atoms, 216 k-points, 4 steps) on 16 vCPUs.", "r²SCAN single point with band energies (24 atoms, 216 k-points, bands at 119 k-points, spin-polarised): 64 s on 16 vCPUs (AMD EPYC).", "Together these used 1.9 vCPU-hours."]}}